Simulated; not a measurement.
{"step": "RuH2(PF3)4* → RuH(PF3)4* + H*", "covered_by": "CH3*, 4 in the cell, or 2.5 a nm²", "face": "RuAl(100)", "about": "Part of a network of reactions for the thermal atomic layer deposition of RuAl on itself. The slab was cut from the crystal at rev-vdW-DF2's lattice (a = 2.993 Å), and is 8.8 Å thick, with its lowest 57% of atoms held and Al outermost. In rev-vdW-DF2 it had the lowest surface energy of 8 endings of 5 low-index faces that aren't polar, each in its smallest cell, at chemical potentials midway between those of the film's equilibria with its two neighbouring solids. In rev-vdW-DF2's tests of this slab with Cl, CO and an adatom, a finer k-mesh than the energies' moved an energy of adsorption by up to 0.02 eV (0.9%), a wider cell (where the site was the same) by 0.02 eV (0.9%), and more held layers by 0.02 eV (1.2%), where the percentages are of those energies' mean size.", "method": "Plane-wave PAW DFT in our DFT code. rev-vdW-DF2 made the structures and vibrations, from starts that learned potentials proposed, and r²SCAN+rVV10, optB88-vdW and RPBE are single points on those structures. optB88-vdW is close kin to rev-vdW-DF2, so their agreement shows little. RPBE has no dispersion, so it binds large fragments too weakly, to the slab and to each other. A star marks what is adsorbed. Energies are electronic, with no zero-point energy unless they say so. PET-MAD ran with D3 dispersion. The slab is Al72Ru54, with its lowest 72 atoms held, in a cell of 1.61 nm² by 27.5 Å, with a dipole correction. Its k-mesh is 2×2 shifted for structures and 3×3 for energies, which are extrapolated from a Gaussian smearing of 0.2 eV. Each energy had a search for lower electronic states. rev-vdW-DF2's also tested for a magnet, and the other methods have spin only where it found one. In a bond or a structure the slab's atoms are marked (s) and the layer's (l), and z is from the slab's highest atom under the layer alone. Atoms count as bonded within 1.22 times the sum of their covalent radii plus 0.1 Å, and hollows of different stacking aren't told apart. Wavenumbers are with the slab held still, so by the reduced mass the stretch of a bond to one of its atoms is too low, by up to about half where that atom is much the lighter. The layer is held still too, so the stretch of a heavy atom's bond to one of its light atoms can be several times too low. The layer's copies are spectators, and whatever the equation names is added to them. Every structure has that same count, which stay whole on the slab but are arranged anew, and its energy is taken against the layer alone, as its own search arranged it, which needn't be the lowest way. What is added can squeeze the spectators into the rest of a small cell, which can cost more than on a wide face at this coverage. Only a metal atom that is added, bare or in a complex, may bond to spectators, and not if one of its ligands is their like. Any other bond to one counts as another species, and so as another step. Whether such a layer would form, or last at a process's temperature, isn't tested here. Each reactant and product is at its lowest found, in a cell of its own with the whole layer. But RuH2(PF3)4* was sought by landing the free molecule, so a lower form may lie behind a barrier. A path may pass through such a form, and the values still count from the given one.", "the_layer_alone_in_rev-vdW-DF2": {"copies_by_their_bonds": {"C to 1 Al": 4}}, "search": "The learned potential PET-MAD began 18 scans and 40 guesses with the bonds half made, tried tops in 112 further arrangements of the spectators, and refined the lowest. DFT tried 4 of its lowest paths, and a lower one may exist. Moves between sites, of the spectators too, are taken to be faster than the step.", "known_errors": ["Against 15 barriers of small molecules on Ru, Rh, Ir and NiAl, derived from measurements (three are those of functionals that match molecular beams, one of them RPBE), the mean absolute error was 0.41 eV (46% of the mean size) in rev-vdW-DF2, 0.50 (55%) in r²SCAN+rVV10, 0.35 (39%) in optB88-vdW and 0.16 (18%) in RPBE. On average rev-vdW-DF2 put the 7 from the gas 0.56 eV (77%) too low, the 5 splittings on the surface 0.29 eV (31%) too low and the 3 recombinations 0.28 eV (22%) too high. In rev-vdW-DF2, 29 differences between them of over 0.2 eV (0.87 on average) were 58% off, and 86% had the right sign. So rev-vdW-DF2 missed our pass mark (0.2 eV and 25%, with differences under 50% off and 85% right in sign). RPBE met it. Trends between faces are barely tested. No measured case had a halogen, a precursor or a large ligand, or was on Mo or a silicide.", "In all 26 whole reactions that were checked against tabulated enthalpies (of metal halides, carbonyls and RuO₄), all four methods put the way from the gaseous precursor to the film too far uphill, by a mean 1.6 to 1.9 eV a molecule (47% to 57% of the mean size). Their spread doesn't show this error, and how it's shared among the steps is unknown.", "That check is of clean faces. Among spectators only two values were checked, water's binding among O on Ru and CO's barrier to burning among O on Rh (with 0.44 of a layer, against the measured 0.5), and the mean absolute error was 0.18 eV (20% of the mean size) in rev-vdW-DF2, 0.33 (37%) in r²SCAN+rVV10, 0.18 (21%) in optB88-vdW and 0.27 (30%) in RPBE. These are too few for a pass.", "A lower arrangement may exist. A fragment that is no step's reactant has seldom had such a start.", "Of 161 random states and tops on covered faces, a search twice as long from another seed found one lower by over 0.1 eV for 29 (18%), by 1.12 eV at most, and only a higher one for 25. It found one for 1 of the 2 that had none.", "In 14 random cases with no spin in the narrower cells, VASP's r²SCAN+rVV10 gave the saddles' heights over their two ends within 0.008 eV of this program's on average (1.0% of their mean size), and 0.04 eV at worst."], "outcome": "On the lowest proposed path DFT couldn't converge this step's saddle, so the barrier is only an estimate, which may be too high or too low. The top is no stationary point: DFT relaxed it with its reacting coordinates held where PET-MAD's path was highest, and with springs on any other bond within the adsorbate that was about to part. Its distances from the slab were held too, as a first relaxation slid away from that point or was otherwise unsound. ", "in_rev-vdW-DF2": {"apart": {"RuH2(PF3)4*": "no bond to the slab"}, "at_the_top": {"bonds_to_the_slab_Å": {"F12–Al(s)": [2.09], "F14–Al(s)": [2.09], "H18–Al(s)": [1.64], "H19–Al(s)": [1.97]}, "own_bonds_Å": {"Ru1–P3": 2.2, "F2–P3": 1.58, "P3–F4": 1.58, "P3–F5": 1.59, "Ru1–P7": 2.24, "F6–P7": 1.58, "P7–F8": 1.57, "P7–F9": 1.58, "Ru1–P11": 2.21, "F10–P11": 1.67, "P11–F12": 1.68, "P11–F13": 1.57, "Ru1–P15": 2.22, "F14–P15": 1.69, "P15–F16": 1.57, "P15–F17": 1.64, "Ru1–H19": 1.72}, "bader_charge_e": -1.76, "bader_charges_e": {"Ru1": 0.07, "F2": -0.79, "P3": 2.38, "F4": -0.8, "F5": -0.81, "F6": -0.79, "P7": 2.38, "F8": -0.79, "F9": -0.79, "F10": -0.83, "P11": 2.12, "F12": -0.87, "F13": -0.78, "F14": -0.87, "P15": 2.13, "F16": -0.79, "F17": -0.82}, "work_function_eV": {"the_layer_alone": 4.22, "with_it": 4.62}, "wavenumbers_cm-1": "25i 12i 16 23 26 33 37 41 47 51 67 85 91 105 118 158 163 170 174 189 204 207 210 215 285 287 289 295 305 334 342 353 358 360 375 444 452 481 493 515 533 551 565 588 622 646 696 788 812 815 816 827 839 849 876 1559 1579", "to_the_nearest_spectators_Å": ["F5–H(l) 2.72", "F9–H(l) 2.76", "F12–C(l) 3.16"], "structure_Å": "Ru1 0.00 0.00 3.16; F2 -0.64 -2.13 5.56; P3 -1.29 -1.29 4.39; F4 -2.47 -0.66 5.22; F5 -2.12 -2.48 3.72; F6 0.82 2.69 4.85; P7 1.14 1.16 4.70; F8 1.10 0.76 6.22; F9 2.70 1.27 4.55; F10 -0.93 3.25 2.11; P11 -1.27 1.77 2.79; F12 -2.62 1.55 1.81; F13 -2.11 2.41 3.96; F14 1.50 -2.68 1.83; P15 1.74 -1.34 2.83; F16 2.27 -2.22 4.02; F17 3.24 -1.04 2.24; H18 1.33 1.28 1.59; H19 -0.76 -0.74 1.79; Al(s) -2.74 1.45 -0.27; Al(s) 1.49 -2.77 -0.26; Al(s) 1.47 1.42 -0.04; Al(s) -0.66 -0.67 -0.17; H(l) -3.98 -0.99 2.43; H(l) 3.89 2.62 2.45; C(l) -4.96 3.66 1.99"}}, "notes": ["On the clean face's lowest proposed path DFT found no saddle, as it only falls towards the products, so there is no top to compare.", "In RPBE the reactant lies above the free molecule at this structure, so barriers and rates from that state mean little there."], "doubts": ["The barrier to getting through the layer from the gas has no estimate here, and may be what limits this step.", "Some of these results are doubtful; see the notes after them."], "notes_on_the_results": {"doubts": ["In rev-vdW-DF2 2 of 6 starts of RuH2(PF3)4* didn't stay as they were. The lowest of those became RuH2(PF2)(PF3)3* + F*, 2.67 eV below the given state, which may be short-lived."]}, "run_times": ["a search for a fragment's layers with the learned potential PET-MAD (214 atoms): 13,337 s on 16 vCPUs (Intel Xeon).", "anneals by molecular dynamics, and relaxations with a learned potential, and not DFT (142 atoms): 139 s on one shared H100.", "relaxations with a learned potential, and not DFT (142 atoms): 1 s on one shared H100.", "rev-vdW-DF2 relaxation of a slab in our DFT code, 4 runs (142 atoms): 160 to 720 s each on 16 vCPUs (AMD EPYC, Intel Xeon).", "rev-vdW-DF2 single point on a slab in our DFT code, with a search for lower electronic states, 3 runs (142 atoms): 237 to 1,020 s each on 16 vCPUs (AMD EPYC, Intel Xeon).", "a search for a fragment's poses with the learned potential PET-MAD (145 atoms): 1,086 s on 16 vCPUs (AMD EPYC).", "a search for a step's saddles with the learned potential PET-MAD, 2 runs (145 to 161 atoms): 3,651 to 4,267 s each on 16 vCPUs (AMD EPYC, Intel Xeon).", "a search for a fragment's poses among spectators with the learned potential PET-MAD (161 atoms): 659 s on 16 vCPUs (AMD EPYC).", "rev-vdW-DF2 search for a saddle and its ends in our DFT code, with the learned potential PET-MAD choosing the steps, 2 runs (161 atoms): 6,843 to 9,918 s each on 16 vCPUs (AMD EPYC).", "r²SCAN+rVV10 single point on a slab in our DFT code, with a search for lower electronic states, 2 runs (142 to 161 atoms): 234 to 278 s each on 16 vCPUs (AMD EPYC).", "optB88-vdW single point on a slab in our DFT code, with a search for lower electronic states, 2 runs (142 to 161 atoms): 93 to 121 s each on 16 vCPUs (AMD EPYC).", "RPBE single point on a slab in our DFT code, with a search for lower electronic states, 2 runs (142 to 161 atoms): 66 to 125 s each on 16 vCPUs (AMD EPYC, Intel Xeon).", "rev-vdW-DF2 relaxation of a held top in our DFT code, with the learned potential PET-MAD choosing the steps, 2 runs (161 atoms): 169 to 338 s each on 16 vCPUs (AMD EPYC).", "a run of our DFT code that needed more memory (161 atoms): 500 s on 16 vCPUs (Intel Xeon).", "rev-vdW-DF2 single point on a slab in our DFT code, with a search for lower electronic states (161 atoms): 238 s on 32 vCPUs (AMD EPYC).", "rev-vdW-DF2 force constants of an adsorbate by finite differences in our DFT code, 4 runs (161 atoms): 700 to 1,250 s each on 16 vCPUs (AMD EPYC, Intel Xeon)."]}